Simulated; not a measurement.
{"formula": "Y3Mg2VS8", "space_group": "R-3m", "property": "electric field gradients and quadrupole couplings", "method": {"name": "r²SCAN", "program": "dft", "known_error": "In our tests on 74 crystals, none a known magnet or with a U, 83 quadrupole couplings lay typically 10% from the measured ones, but small ones can be far off, and in four salts with nearly degenerate d orbitals Fe's Mössbauer splittings were mostly 1.6 to 3 times too large."}, "notes": ["The gradients are for atoms at rest. Vzz is the tensor's principal value of largest size. A coupling is the size of eQVzz/h, for the isotope's tabulated quadrupole moment Q (Stone, IAEA, INDC(NDS)-0833, 2021). A site's number counts its element's sites in the structure's order.", "The remaining notes are on the crystal's structure and ground state.", "r²SCAN can choose the wrong magnetic order, or give one to a crystal that really has none."], "caution": "Some of these results are doubtful; see the notes after them.", "structure": {"cell": {"a": 7.77, "c": 18.723}, "sites": [["Y", "9d", 0.5, 0, 0.5], ["Mg", "6c", 0, 0, 0.3749], ["V", "3a", 0, 0, 0], ["S", "6c", 0, 0, 0.2457], ["S", "18h", 0.1541, 0.8459, 0.0778]], "relaxed_in": "r²SCAN", "starting_structure": "a calculated one from the Materials Project"}, "values": {"sites": {"Y": {"Vzz_1e21_V_per_m2": 2.36, "asymmetry": 0.43}, "Mg": {"Vzz_1e21_V_per_m2": -0.132, "asymmetry": 0.89, "isotope": "25Mg", "quadrupole_coupling_size_MHz": 0.637, "highest_NQR_line_MHz": 0.172}, "V": {"Vzz_1e21_V_per_m2": 6.36, "asymmetry": 0.61, "Vzz_axis": "at 50° to its shortest bond (to S)", "isotope": "51V", "quadrupole_coupling_size_MHz": 8.0, "highest_NQR_line_MHz": 1.65}, "S1": {"Vzz_1e21_V_per_m2": 2.33, "asymmetry": 0.15, "isotope": "33S", "quadrupole_coupling_size_MHz": 3.91, "highest_NQR_line_MHz": 1.96}, "S2": {"Vzz_1e21_V_per_m2": 5.42, "asymmetry": 0.63, "isotope": "33S", "quadrupole_coupling_size_MHz": 9.1, "highest_NQR_line_MHz": 4.84}}}, "ground_state": {"method": "r²SCAN", "program": "dft", "energy_above_hull_meV_per_atom": 58, "magnetic_order": "antiferromagnetic"}, "notes_on_the_results": {"notes": ["By Löwdin's projections, V's d orbitals hold 3.49 electrons, and dxy + dx²−y² − (dxz + dyz)/2 − dz² is +0.47, with z along the axis of Vzz. These counts move charge from anions to cations, so they compare only between sites with like neighbours, and to about 0.03 electron. A positive imbalance makes Vzz more positive, but uneven p orbitals, which aren't counted, often outweigh it.", "The gradients are those of the magnetic state, whose order, uneven filling of the orbitals or slight distortion can give a site a gradient or an asymmetry that the structure's symmetry forbids. Where it makes a site's atoms differ, the largest is given. Vzz runs from +2.19 to +2.36 at Y and from +4.85 to +5.42 at S2. An NQR line leaves out the hyperfine field of that order, which would split it.", "Where the asymmetry is near 1, Vzz's sign and axis say little.", "The remaining notes are on the crystal's structure and ground state.", "In its magnetic order, a distortion strains the crystal by up to 0.3% and shifts atoms by up to 0.02 Å, which is averaged out in the structure that is given.", "Without a U, the gap in r²SCAN of a compound with moments on an open d shell can be several times too narrow."]}, "run_times": {"this_property": ["r²SCAN single point with electric field gradients (28 atoms, 64 k-points, spin-polarised): 48 s on 16 vCPUs (AMD EPYC).", "r²SCAN single point (28 atoms, 64 k-points, spin-polarised): 2.0 min on 16 vCPUs (Intel Xeon).", "Together these used 45 vCPU-minutes."]}}